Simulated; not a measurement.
{"formula": "Ra2AmMoO6", "space_group": "Fmmm", "property": "band gap", "method": {"name": "HSE06, without phonons or spin–orbit coupling", "program": "our DFT code", "known_error": "We have no test on such magnets, and in our tests on four magnetic dioxides of actinides HSE06 missed the measured gap by 0.3 eV on average."}, "notes": ["Whether the gap is direct is judged in the zone of the magnetic cell, which is twice as large as the crystal's primitive cell and folds its bands.", "With americium this gap may depend on the code: in our one test, of its diiodide, VASP's was 0.4 eV narrower than our DFT code's.", "HSE06 with spin–orbit coupling isn't set up here for magnets.", "Spin–orbit coupling, which is left out, splits a partly filled f shell, and may change this gap markedly.", "An atomic sphere holds only a third to three quarters of a 4d or 5d ion's spin.", "The remaining notes are on the crystal's structure and ground state.", "Nearly all the compounds of Am and Ra from which the hull is built are copies of like elements' compounds, so a missing competing phase is likelier than usual.", "A partly filled 5f shell has several states in r²SCAN, and a calculation can end in one that is up to 0.1 eV per atom above the lowest, with another gap and another ranking of the magnetic orders. An order of the 5f electrons can distort a crystal far more here than it really does: in our tests it strained a cubic one by 3.5%. In our tests against measurement, r²SCAN bound trivalent americium too weakly, by about 0.8 eV for each Am atom, and tetravalent by 0.4. So it can make americium divalent where it really isn't.", "The ground state's moments on americium are the spins alone, without the orbital moments that spin–orbit coupling brings. In trivalent americium, the usual kind, the orbital moment cancels the spin, so americium may really have no moment.", "r²SCAN puts the filled 5f levels of americium too high and the empty ones too low, which can close a gap.", "r²SCAN+U can choose the wrong magnetic order, or give one to a crystal that really has none."], "caution": "Some of these results are doubtful; see the notes after them.", "structure": {"cell": {"a": 8.556, "b": 8.562, "c": 8.68}, "sites": [["Ra", "8f", 0.25, 0.25, 0.25], ["Am", "4a", 0, 0, 0], ["Mo", "4b", 0, 0, 0.5], ["O", "8g", 0.2747, 0, 0], ["O", "8h", 0, 0.2626, 0], ["O", "8i", 0, 0, 0.2654]], "relaxed_in": "r²SCAN+U (U = 2.7 eV on Mo)", "starting_structure": "a guess, made by putting other elements into another crystal's structure, with its cell estimated from like compounds, by learned potentials and a fit to DFT's volumes"}, "values": {"band_gap_eV": 1.15, "gap_type": "indirect", "least_direct_gap_eV": 1.19, "band_gap_with_spin_orbit_eV": null, "sizes_of_the_largest_moments_within_atomic_spheres_μB": {"Am": 5.27, "Mo": 0.54}}, "ground_state": {"method": "r²SCAN+U", "program": "our DFT code", "energy_above_hull_meV_per_atom": 0, "band_gap_eV": 0.0, "band_gap_with_spin_orbit_eV": 0.0, "magnetic_order": "antiferromagnetic"}, "notes_on_the_results": {"notes": ["HSE06 can hold up moments and open a false gap in a compound of a 4d or 5d metal that is really a metal, as many ruthenates and molybdates are.", "The structure was relaxed as a metal's, since r²SCAN+U leaves it no gap.", "The remaining notes are on the crystal's structure and ground state.", "The crystal's structure is within 0.1 Å of space group Fm-3m.", "The crystal's relaxation began in space group Fm-3m with 10 atoms in the primitive cell, and didn't keep that symmetry.", "One compound that might be among its lowest competing phases, Am₅Mo₃O₁₆ (structure by analogy, space group Pn-3n, with 96 atoms in its primitive cell), went uncalculated, so the energy above the hull may be too low.", "The pattern of the opposed spins is in doubt, since the order that was lowest in rougher runs seems to lack a change of structure by which the ground state gained.", "Against the structure on which the magnetic orders were first compared, the lowest one's relaxation strains the crystal by up to 1.4% and shifts atoms by up to 0.07 Å.", "The crystal comes out as a metal with its U, which suits insulators: a U favours moments, and an order of charges or orbitals that would open a gap can be missed.", "Spin–orbit coupling takes the ground state's density of states at the Fermi level from 0.03 to 0.06 per eV per atom."]}, "run_times": {"this_property": ["Our DFT code, HSE06 single point with band energies, 3 runs (20 atoms, 18 k-points, spin-polarised): from 15 min (bands at 5 k-points) to 23 min (bands at 9 k-points) on 32 vCPUs (Intel Xeon), summing to 60 min.", "Our DFT code, PBEsol+U single point, 2 runs (20 atoms, 8 k-points, spin-polarised): 28 to 36 s each on 4 vCPUs (Intel Xeon).", "Our DFT code, PBEsol+U search for the lowest filling of the orbitals (20 atoms, 8 k-points, spin-polarised, light settings): 4.0 min on 4 vCPUs (Intel Xeon).", "Together these used 32 vCPU-hours."]}}